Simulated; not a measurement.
{"formula": "GaP", "space_group": "P6_3mc", "property": "lattice thermal conductivity", "of": {"temperature_K": 600}, "method": {"name": "the phonons' Boltzmann equation with three-phonon, four-phonon and isotope scattering, and wave-like tunnelling between branches, on forces from r²SCAN", "program": "The DFT code, phono3py 4.13 and FourPhonon 1.3, with our own scripts for the force constants", "known_error": "In our test of r²SCAN near 300 K on 44 crystals that are bonded in three dimensions, it lay typically 13% above single crystals' measured values and 50% above polycrystals', and one in ten was off by a factor of 2."}, "notes": ["The conductivity is a mean over directions, for the perfect lattice as it is at 0 K, whether or not that survives to this temperature.", "The force constants were fitted to the forces in 108 randomly displaced supercells, with Born charges found by perturbation theory with r²SCAN.", "The strongest bonds set the cubic forces' share, which says little of a loosely held atom.", "The carriers' medians are weighted by the heat that each mode carries, and that of the free path needn't be the product of the other two. These medians follow whichever modes still carry the heat, so more scattering can raise them.", "Branches are counted from the lowest at each wavevector.", "The phonons' mesh has 3,971 wavevectors, and a listed mode's share of the heat is that of all its equivalent wavevectors together. The modes nearest Γ also stand for the longer waves that the mesh misses, so their shares, and those of the lowest frequencies, depend on the mesh. The four-phonon rates are sampled at random, so the lifetime and share of a mode that is scattered mostly that way can be far off.", "The grains' walls are taken to scatter every phonon. The values by axis within one grain have the bulk crystal's tunnelling.", "Wavevectors q are in the reciprocal axes of the conventional cell.", "The remaining notes are on the crystal's structure and ground state.", "The gap in r²SCAN is typically 20 to 30% too narrow, by our tests."], "structure": {"cell": {"a": 3.844, "c": 6.334}, "sites": [["Ga", "2b", "1/3", "2/3", 0], ["P", "2b", "1/3", "2/3", 0.3739]], "relaxed_in": "r²SCAN", "starting_structure": "a calculated one from the Open Quantum Materials Database"}, "values": {"conductivity_W_per_m_K": 44, "conductivity_by_axis_W_per_m_K": {"a": 44, "b": 44, "c": 42}, "isotopically_pure_conductivity_W_per_m_K": 45, "conductivity_in_100_nm_grains_W_per_m_K": 14, "conductivity_by_axis_within_one_100_nm_grain_W_per_m_K": {"a": 15, "b": 15, "c": 13}, "frequency_below_which_heat_is_carried_in_100_nm_grains_cm-1": {"50%": 95, "90%": 172}, "percent_of_heat_by_the_lowest_three_branches_in_100_nm_grains": 68, "lattice_thermal_diffusivity_mm2_per_s": 22, "isochoric_heat_capacity_MJ_per_m3_K": 1.97, "heat_carriers": {"median_free_path_nm": 400, "median_speed_km_per_s": 3.2, "median_lifetime_ps": 120, "percent_of_heat_capacity_that_carries_half_the_heat": 1.2}, "frequency_below_which_heat_is_carried_cm-1": {"50%": 66, "90%": 116}, "percent_of_heat_by_frequency_cm-1": {"0 to 20": 6, "20 to 40": 11, "40 to 60": 21, "60 to 80": 28, "80 to 100": 15, "100 to 120": 10, "120 to 140": 2, "140 to 160": 2, "over 160": 5}, "percent_of_heat_by_branch": {"1": 31, "2": 29, "3": 25, "4": 5, "5": 9, "6": 1, "7 to 12": 0}, "modes_that_carry_the_most_heat": [{"branch": 3, "at": "q = (1/19, 0, 1/11)", "equivalent_wavevectors": 12, "frequency_cm-1": 44, "speed_km_per_s": 6.0, "lifetime_ps": 240, "percent_of_heat": 4.8}, {"branch": 3, "at": "q = (1/19, 1/19, 1/11)", "equivalent_wavevectors": 12, "frequency_cm-1": 63, "speed_km_per_s": 5.8, "lifetime_ps": 190, "percent_of_heat": 3.0}, {"branch": 3, "at": "q = (1/19, 0, 0)", "equivalent_wavevectors": 6, "frequency_cm-1": 34, "speed_km_per_s": 6.3, "lifetime_ps": 180, "percent_of_heat": 2.3}, {"branch": 3, "at": "q = (1/19, 0, 2/11)", "equivalent_wavevectors": 12, "frequency_cm-1": 70, "speed_km_per_s": 6.2, "lifetime_ps": 140, "percent_of_heat": 2.3}, {"branch": 1, "at": "q = (1/19, 0, 1/11)", "equivalent_wavevectors": 12, "frequency_cm-1": 25, "speed_km_per_s": 3.4, "lifetime_ps": 340, "percent_of_heat": 2.2}, {"branch": 1, "at": "q = (1/19, 0, 0)", "equivalent_wavevectors": 6, "frequency_cm-1": 18, "speed_km_per_s": 3.4, "lifetime_ps": 580, "percent_of_heat": 2.1}, {"branch": 3, "at": "q = (1/19, 1/19, 0)", "equivalent_wavevectors": 6, "frequency_cm-1": 57, "speed_km_per_s": 5.8, "lifetime_ps": 220, "percent_of_heat": 1.8}, {"branch": 2, "at": "q = (1/19, 0, 0)", "equivalent_wavevectors": 6, "frequency_cm-1": 19, "speed_km_per_s": 3.6, "lifetime_ps": 400, "percent_of_heat": 1.6}], "heat_capacity_weighted_anharmonic_linewidth_percent_of_frequency": 1.3, "cubic_forces_at_classical_thermal_displacements_percent_of_harmonic": 22, "four_phonon_percent_of_heat_carrying_phonons_scattering": 32, "tunnelling_percent_of_conductivity": 0}, "ground_state": {"method": "r²SCAN", "program": "dft", "energy_above_hull_meV_per_atom": 10, "magnetic_order": "none"}, "notes_on_the_results": {"notes": ["The conductivity would be 62% higher without four-phonon scattering, and 2% lower in the relaxation-time approximation.", "Our own correction for the longest sound waves, which phono3py's mesh samples poorly, gives 8% of the conductivity.", "By the fitted force constants, the lowest optical mode at Γ is 81 cm⁻¹, moving the atoms mostly perpendicular to c, with 74% of its kinetic energy on Ga and 26% on P; and the lowest mode of the waves that double the cell, at A, is 68 cm⁻¹, moving the atoms mostly perpendicular to c, with 72% of its kinetic energy on Ga and 28% on P.", "A separate calculation of its harmonic spectrum, by frozen waves, found no imaginary mode at its own wavevectors.", "The remaining notes are on the crystal's structure and ground state.", "The crystal lies 10 meV per atom above another structure of this formula, a measured one (COD 9008846) in space group F-43m."]}, "run_times": {"this_property": ["Drawing of randomly displaced supercells: 1 s on 4 vCPUs (Intel Xeon).", "r²SCAN single point, 97 runs: from 6 s (16 atoms, 3×3×3 k-mesh) to 49 s (32 atoms, 12 k-points) on 4 vCPUs, summing to 28 min.", "r²SCAN single point, 15 runs: from 5 s (28 atoms, 15 k-points) to 15 s (32 atoms, 18 k-points) on 16 vCPUs, summing to 2.2 min.", "r²SCAN DFPT permittivity and Born charges with their ground state (4 atoms, 245 k-points, 600-point k-mesh for the density and further k-points of its own for the field's response): 7 s on 16 vCPUs (AMD EPYC).", "phono3py and FourPhonon, phonon Boltzmann transport with three-phonon scattering and randomly sampled four-phonon processes, after a fit of force constants to given forces (4 atoms, 3,971 three-phonon q-points): 4.4 min on 16 vCPUs (AMD EPYC).", "Together these used 3.6 vCPU-hours."]}}